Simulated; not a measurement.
{"material": "amorphous Zr₆₈Al₁₆Si₁₆ oxide", "family": "amorphous high-κ oxides", "design": {"base": "Zr", "second": "Si", "second_percent": 16, "third": "Al", "third_percent": 16, "fourth": null, "fourth_percent": 0, "nitrogen": 0}, "nominal_atomic_percent": {"Al": 5.48, "O": 65.75, "Si": 5.48, "Zr": 23.29}, "method": "One cell of this glass, which learned potentials quenched from the melt and DFT then relaxed. One cell's values scatter about the glass's. Springs kept the hot anions from pairing. So fast a quench leaves more disorder than a real glass has, and the composition may really crystallise or unmix. VASP then calculated the cells in r²SCAN+rVV10 at one k-point, without spin. A cell counts as relaxed if no force is over 0.15 eV/Å. A learned potential proposes how the ions follow a strain or a field, and directions in which it slides are pinned. That can leave one cell's modulus a fifth too high. The moduli are Voigt's averages, an upper bound. Neighbours are counted within 1.32 times the cation's usual distance to its three nearest anions, and their means are over the cations. The mean bond length averages each kind of bond's median. The formation energy is from the elements' crystals and molecules, whose runs had their own cutoff and k-meshes, with no correction. The electrons' responses are plain r²SCAN's. The spectrum is of independent electrons on a finer mesh, with the empty bands raised by HSE06's shift. Tauc's line is fitted where α is 30,000 to 200,000 per cm, and no gap is given where it ends well below the cells' lowest transitions. The index is at 633 nm, from ε∞ in a finite field, with that spectrum's dispersion.", "check_against_measurements": {"summary": "Against measurements on dense films and bulk glasses of oxides and oxynitrides, this method's mean error, and its root-mean-square error in a change, were: density 1% low and 5% (45 cases); Young's modulus 18% low and 21% (29 cases); index 1% high and 3% (34 cases); dielectric constant κ 3% low and 37% (76 cases); Tauc gap 13% low and 23% (31 cases, and 1 with no value). Over amorphous materials of all sorts, they were 1% high and 2% for 50 bond lengths, and 1% high and 13% for 53 coordination numbers. No formation energy or thermal conductivity was compared.", "properties": {"density": {"bar": "met", "least_change_taken_as_resolved": "12%"}, "Young's modulus": {"bar": "missed, with an error in a change of 21% (23% among films), against a bar of 11% and 64% for predicting no change", "least_change_taken_as_resolved": "26%"}, "refractive index": {"bar": "missed, with an error in a change of 4.1% among films, against a bar of 3.5% and 19% for predicting no change", "least_change_taken_as_resolved": "7%"}, "dielectric constant κ": {"bar": "missed, with an error in a change of 37% (45% among films), against a bar of 15% and 90% for predicting no change", "least_change_taken_as_resolved": "57%"}, "Tauc gap": {"bar": "missed, with an error in a change of 23%, against a bar of 9% and 39% for predicting no change", "least_change_taken_as_resolved": "26%"}, "mean bond length": {"bar": "missed, with an error in a change of 2.7% among films, against a bar of 2% and 22% for predicting no change", "least_change_taken_as_resolved": "4%"}, "mean coordination number": {"bar": "missed, with an error in a change of 13% (15% among films), against a bar of 10% and 69% for predicting no change", "least_change_taken_as_resolved": "17%"}}}, "known_limit": "In the comparison with measurements, five of nine films with much La or Zr had a calculated κ of 1.6 to 1.8 times the measured one, though two of LaLuO₃ had a third too little. So a rise in κ that comes from adding either may not be real.", "atoms_in_the_cell": {"Al": 6, "O": 65, "Si": 5, "Zr": 23}, "density_g_per_cm3": 4.787, "youngs_modulus_gpa": 111.248, "mean_coordination": 5.912, "mean_bond_length_angstrom": 2.038, "formation_energy_ev_per_atom": -3.451, "static_dielectric_constant": 20.924, "refractive_index": 2.043, "tauc_gap_ev": 5.233, "bulk_modulus_gpa": 70.021, "shear_modulus_gpa": 45.033, "electronic_dielectric_constant": 4.049, "hse06_gap_between_levels_at_gamma_ev": 4.955, "failures": [], "structure_from_the_learned_potential": {"cubic_cell_side_angstrom": 10.657, "positions_angstrom": {"Al": [[3.21, 2.669, 3.971], [5.619, 2.308, 5.462], [10.652, 10.64, 8.801], [7.888, 9.236, 7.811], [1.431, 7.944, 1.328], [7.819, 0.705, 10.642]], "O": [[8.807, 3.991, 2.699], [8.142, 6.689, 9.023], [5.488, 5.127, 9.509], [1.037, 1.146, 9.825], [8.602, 2.046, 5.788], [4.35, 3.573, 5.065], [6.357, 2.59, 7.071], [5.312, 8.718, 5.01], [10.032, 3.518, 8.07], [4.768, 7.649, 9.955], [6.297, 5.124, 1.632], [3.119, 3.99, 0.07], [2.79, 8.99, 0.741], [1.458, 9.593, 8.507], [8.081, 5.504, 6.311], [10.019, 9.944, 2.629], [2.18, 9.176, 5.955], [1.932, 3.62, 4.692], [8.121, 2.307, 0.766], [4.339, 1.332, 6.363], [8.546, 9.919, 5.115], [1.105, 4.764, 2.347], [7.148, 10.394, 1.274], [9.439, 0.105, 10.255], [1.713, 10.403, 2.48], [0.823, 0.679, 4.924], [0.007, 6.799, 8.776], [8.441, 1.442, 3.23], [2.564, 4.793, 8.396], [3.758, 0.983, 3.839], [2.765, 7.405, 8.439], [9.532, 6.013, 3.957], [3.269, 9.094, 3.694], [10.51, 2.106, 1.776], [10.292, 3.964, 5.21], [10.431, 8.016, 5.585], [3.838, 3.577, 2.566], [10.244, 6.458, 0.938], [7.473, 0.205, 7.241], [7.677, 4.158, 8.665], [7.377, 9.315, 9.492], [10.108, 1.083, 7.562], [6.984, 1.613, 9.371], [5.35, 2.612, 0.733], [6.38, 0.735, 4.893], [1.82, 6.096, 5.913], [2.925, 1.555, 1.173], [3.703, 2.033, 9.056], [4.85, 5.572, 6.907], [5.247, 8.759, 2.293], [2.09, 6.422, 0.524], [0.546, 4.312, 10.359], [8.019, 8.041, 3.348], [4.771, 10.287, 10.517], [4.448, 9.912, 7.748], [7.279, 7.901, 6.85], [1.152, 7.575, 3.057], [7.84, 7.664, 0.833], [8.443, 4.885, 0.326], [0.285, 8.913, 0.375], [1.943, 2.768, 7.147], [9.648, 9.123, 8.18], [4.352, 6.536, 3.647], [6.582, 3.319, 4.299], [7.121, 5.816, 3.963]], "Si": [[7.783, 0.575, 5.656], [3.817, 2.908, 1.057], [8.986, 2.479, 2.139], [0.852, 5.37, 0.898], [4.607, 8.116, 3.685]], "Zr": [[3.605, 5.89, 9.686], [9.324, 8.128, 10.076], [1.886, 2.916, 9.189], [6.719, 3.884, 10.599], [0.358, 2.209, 6.023], [3.675, 10.436, 1.959], [0.812, 5.459, 4.192], [8.158, 10.073, 3.02], [0.482, 0.402, 1.058], [1.019, 9.379, 4.187], [3.344, 9.162, 9.338], [6.675, 5.915, 7.739], [3.969, 10.143, 5.599], [8.271, 6.072, 2.089], [8.31, 2.318, 7.889], [5.184, 1.147, 8.252], [9.538, 5.095, 9.236], [6.11, 8.729, 0.35], [3.072, 4.606, 6.45], [5.429, 4.826, 3.438], [8.473, 7.462, 5.181], [8.353, 4.198, 4.74], [1.015, 7.916, 7.351]]}}, "structure_relaxed_by_dft": {"cubic_cell_side_angstrom": 10.607, "positions_angstrom": {"Al": [[3.133, 2.66, 3.942], [5.542, 2.309, 5.485], [0.032, 10.601, 8.74], [7.878, 9.232, 7.822], [1.622, 8.053, 1.393], [7.787, 0.62, 10.547]], "O": [[8.714, 3.94, 2.731], [8.101, 6.727, 9.063], [5.444, 5.031, 9.502], [1.013, 1.166, 9.774], [8.538, 2.045, 5.743], [4.28, 3.546, 5.041], [6.3, 2.595, 7.072], [5.402, 8.61, 4.99], [10.037, 3.481, 8.125], [4.899, 7.571, 9.702], [6.252, 5.059, 1.627], [3.05, 3.955, 0.062], [3.083, 8.849, 0.705], [1.506, 9.61, 8.382], [8.005, 5.543, 6.326], [9.936, 9.865, 2.479], [2.211, 9.125, 5.891], [1.87, 3.641, 4.645], [8.105, 2.229, 0.78], [4.267, 1.329, 6.375], [8.45, 9.844, 5.048], [1.037, 4.768, 2.348], [7.025, 10.394, 1.269], [9.457, 0.053, 10.254], [1.742, 10.053, 2.323], [0.81, 0.684, 4.775], [0.014, 6.768, 8.723], [8.346, 1.366, 3.259], [2.537, 4.794, 8.357], [3.697, 0.98, 3.799], [2.734, 7.367, 8.413], [9.433, 5.995, 3.945], [3.363, 9.058, 3.683], [10.471, 2.082, 1.882], [10.203, 3.996, 5.272], [10.369, 8.002, 5.532], [3.778, 3.533, 2.534], [10.124, 6.447, 0.885], [7.473, 0.228, 7.201], [7.644, 4.179, 8.614], [7.401, 9.437, 9.503], [10.081, 1.081, 7.49], [6.985, 1.644, 9.334], [5.273, 2.524, 0.708], [6.257, 0.708, 4.925], [1.776, 6.116, 5.92], [2.837, 1.493, 1.186], [3.603, 2.012, 9.007], [4.799, 5.572, 6.912], [5.328, 8.697, 2.281], [2.094, 6.438, 0.563], [0.536, 4.342, 10.332], [7.948, 7.956, 3.335], [4.824, 10.3, 10.294], [4.486, 9.824, 7.664], [7.22, 7.908, 6.904], [1.19, 7.507, 3.063], [7.816, 7.707, 0.858], [8.382, 4.826, 0.347], [0.497, 8.863, 0.281], [1.912, 2.785, 7.069], [9.64, 9.09, 8.161], [4.303, 6.488, 3.607], [6.522, 3.281, 4.305], [7.025, 5.791, 3.977]], "Si": [[7.72, 0.57, 5.592], [3.741, 2.858, 1.026], [8.916, 2.421, 2.185], [0.834, 5.417, 0.911], [4.673, 8.047, 3.662]], "Zr": [[3.588, 5.864, 9.651], [9.367, 8.12, 10.106], [1.774, 2.953, 9.108], [6.696, 3.784, 10.554], [0.35, 2.202, 5.938], [3.731, 10.392, 1.972], [0.77, 5.487, 4.178], [8.087, 9.952, 2.933], [0.506, 0.428, 1.057], [1.032, 9.301, 4.21], [3.34, 9.127, 9.224], [6.6, 5.965, 7.798], [4.055, 10.083, 5.581], [8.191, 6.04, 2.085], [8.272, 2.335, 7.839], [5.129, 1.144, 8.284], [9.482, 5.104, 9.231], [6.067, 8.695, 0.293], [3.038, 4.62, 6.418], [5.37, 4.769, 3.421], [8.36, 7.441, 5.192], [8.272, 4.208, 4.764], [1.001, 7.871, 7.303]]}}, "run_times": ["melt and quench on the learned potential PET-MAD-S 1.6 (with VASP's single points, to correct its pressure), 6 runs (97 to 102 atoms): 2,899 to 5,816 s each on 4 vCPUs (AMD EPYC, Intel Xeon).", "r²SCAN+rVV10 relaxation in VASP, 6 runs (97 to 102 atoms): 239 to 868 s each on 16 vCPUs (AMD EPYC).", "r²SCAN response to a field in VASP, 4 runs (97 to 99 atoms): 1,070 to 2,186 s each on 16 vCPUs (AMD EPYC, Intel Xeon).", "r²SCAN+rVV10 force constants in VASP, 4 runs (97 to 99 atoms): 388 to 726 s each on 16 vCPUs (AMD EPYC, Intel Xeon).", "r²SCAN+rVV10 elastic constants in VASP, 6 runs (97 to 102 atoms): 766 to 1,195 s each on 16 vCPUs (AMD EPYC, Intel Xeon).", "HSE06 levels in VASP, 4 runs (97 to 99 atoms): 115 to 248 s each on 16 vCPUs (AMD EPYC, Intel Xeon).", "r²SCAN optical spectrum in VASP, 4 runs (97 to 99 atoms): 705 to 1,226 s each on 16 vCPUs (AMD EPYC, Intel Xeon)."]}